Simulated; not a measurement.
{"formula": "Na2BeO2", "space_group": "P2_1/c", "property": "spin–orbit splittings at the band edges", "method": {"name": "r²SCAN with spin–orbit coupling", "program": "dft", "known_error": "In our tests on 11 semiconductors with no atom heavier than tellurium, r²SCAN's split-off energies were typically 5% under the measured ones (in Carrier and Wei, arXiv:cond-mat/0403409), while its gaps are usually too narrow, and its spin splittings have had only one test against measurement (Sakano et al., arXiv:1205.3005)."}, "notes": ["The bands, and so the gap, were made self-consistent with spin–orbit coupling, with no atom moved.", "The crystal has an inversion, which with time reversal keeps every level twofold, so no band's spins are split.", "Coordinates of k are in the reciprocal axes of the conventional cell.", "The remaining notes are on the crystal's structure and ground state.", "A measured crystal that otherwise matches it is reported with a distortion to a lower symmetry, which the calculated one lacks.", "The gap in r²SCAN is typically 20 to 30% too narrow, by our tests."], "caution": "The crystal's structure or ground state is in some doubt; see the notes after the results.", "structure": {"cell": {"a": 7.84, "b": 5.279, "c": 12.785, "beta": 118.4}, "sites": [["Na", "4e", 0.0729, 0.0516, 0.1257], ["Na", "4e", 0.1757, 0.5564, 0.2652], ["Na", "4e", 0.3539, 0.6689, 0.5343], ["Na", "4e", 0.4193, 0.1187, 0.6674], ["Be", "4e", 0.0896, 0.0428, 0.4609], ["Be", "4e", 0.2604, 0.1181, 0.3771], ["O", "4e", 0.1266, 0.6153, 0.8584], ["O", "4e", 0.1315, 0.6321, 0.0771], ["O", "4e", 0.2455, 0.2245, 0.977], ["O", "4e", 0.3623, 0.1916, 0.3062]], "relaxed_in": "r²SCAN", "starting_structure": "a measured one from the Crystallography Open Database"}, "values": {"r²SCAN_gap_without_the_coupling_eV": 3.51, "r²SCAN_gap_with_the_coupling_eV": 3.51, "valence_top_at": "zone-boundary point k = (0.5, 0, 0)", "conduction_bottom_at": "Γ", "valence_spin_splitting_meV": 0, "valence_spin_splitting_coefficient_α_eV_Å": 0, "conduction_spin_splitting_meV": 0, "conduction_spin_splitting_coefficient_α_eV_Å": 0}, "ground_state": {"method": "r²SCAN", "program": "dft", "energy_above_hull_meV_per_atom": 0, "magnetic_order": "none"}, "notes_on_the_results": {"notes": ["Without the coupling, neither edge is a threefold level that lies clear of the other bands, so no split-off energy is given.", "The remaining notes are on the crystal's structure and ground state.", "The crystal's relaxation began in space group P2_1 with 40 atoms in the primitive cell, and ended within 0.03 Å of the higher symmetry of space group P2_1/c.", "Only estimates put some other structures of this formula higher, so one may still be lower. They rest partly on a stored DFT result in the DFT code's r²SCAN+rVV10, shifted by a fit to the scale of the DFT code's r²SCAN, and partly on a structure that a learned potential relaxed, and DFT didn't."]}, "run_times": {"this_property": ["r²SCAN+SOC single point with band energies (40 atoms, 24 k-points, with a search for the band edges over many further k-points): 45 s on 16 vCPUs (AMD EPYC)."]}}